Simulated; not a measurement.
{"formula": "Cs2TlAcBr6", "space_group": "P2_1/c", "property": "electric field gradients and quadrupole couplings", "method": {"name": "r²SCAN+rVV10", "program": "dft", "known_error": "In our tests on 74 crystals, 83 quadrupole couplings of various elements lay typically 10% from the measured ones, and within 25% four times in five, though small ones can be far off."}, "notes": ["The gradients are for atoms at rest. Vzz is the tensor's principal value of largest size. A coupling is the size of eQVzz/h, for the isotope's tabulated quadrupole moment Q (Stone, IAEA, INDC(NDS)-0833, 2021). A site's number counts its element's sites in the structure's order.", "Spin–orbit coupling is left out, which can move the gradients at and beside Tl. In our tests it moved some heavy elements' by next to nothing, and Bi's in Bi₂Se₃ by over half.", "We haven't compared a gradient at Tl and Ac with measurement, so the known error doesn't cover it.", "The remaining notes are on the crystal's structure and ground state.", "Without spin–orbit coupling, the gap in r²SCAN+rVV10 of a halide of Tl or Pb is typically about 10% too narrow.", "With spin–orbit coupling a gap in r²SCAN+rVV10 is usually too narrow, so it needn't be nearer the real one than the gap without."], "structure": {"cell": {"a": 7.842, "b": 8.976, "c": 14.06, "beta": 121.71}, "sites": [["Cs", "4e", 0.2089, 0.0907, 0.7528], ["Tl", "2a", 0, 0, 0], ["Ac", "2d", 0.5, 0, 0.5], ["Br", "4e", 0.1316, 0.1727, 0.4537], ["Br", "4e", 0.2842, 0.7038, 0.4482], ["Br", "4e", 0.3616, 0.0298, 0.2562]], "relaxed_in": "r²SCAN+rVV10", "starting_structure": "a calculated one from the Alexandria database"}, "values": {"sites": {"Cs": {"Vzz_1e21_V_per_m2": -2.46, "asymmetry": 0.45, "isotope": "133Cs", "quadrupole_coupling_size_MHz": 0.204, "highest_NQR_line_MHz": 0.043}, "Tl": {"Vzz_1e21_V_per_m2": 4.08, "asymmetry": 0.16}, "Ac": {"Vzz_1e21_V_per_m2": 5.37, "asymmetry": 0.36}, "Br1": {"Vzz_1e21_V_per_m2": 5.98, "asymmetry": 0.28, "Vzz_axis": "at 22° to its shortest bond (to Ac)", "isotope": "79Br", "quadrupole_coupling_size_MHz": 44.7, "highest_NQR_line_MHz": 22.6}, "Br2": {"Vzz_1e21_V_per_m2": 6.49, "asymmetry": 0.37, "Vzz_axis": "towards a neighbouring Ac", "isotope": "79Br", "quadrupole_coupling_size_MHz": 48.4, "highest_NQR_line_MHz": 24.8}, "Br3": {"Vzz_1e21_V_per_m2": 6.06, "asymmetry": 0.57, "Vzz_axis": "at 17° to its shortest bond (to Ac)", "isotope": "79Br", "quadrupole_coupling_size_MHz": 45.2, "highest_NQR_line_MHz": 23.8}}}, "ground_state": {"method": "r²SCAN+rVV10", "program": "dft", "energy_above_hull_meV_per_atom": 59, "magnetic_order": "none"}, "notes_on_the_results": {"notes": ["By Löwdin's projections, Br1's p orbital along the axis of Vzz holds 1.74 electrons, and the two across it 1.82 each on average; Br2's p orbital along the axis of Vzz holds 1.73 electrons, and the two across it 1.82 each on average; Br3's p orbital along the axis of Vzz holds 1.73 electrons, and the two across it 1.82 each on average. These counts move charge from anions to cations, so they compare only between sites with like neighbours, and to about 0.03 electron. In our tests an imbalance of under 0.2 electron followed the gradient poorly."]}, "run_times": {"this_property": ["r²SCAN+rVV10 single point with electric field gradients (20 atoms, 48 k-points): 36 s on 16 vCPUs (Intel Xeon).", "r²SCAN+rVV10 single point (20 atoms, 48 k-points): 46 s on 16 vCPUs (Intel Xeon).", "Together these used 22 vCPU-minutes."]}}